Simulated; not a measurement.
{"material": "ErSb on 3C-SiC(110)", "family": "contacts to silicon carbide", "design": {"semiconductor": "3C-SiC", "face": "(110)", "contact": "ErSb"}, "name": "ErSb on 3C-SiC(110)", "semiconductor": "3C-SiC", "semiconductor_face": "(110)", "contact": "ErSb", "contact_structure": "rock salt", "contact_space_group": "Fm-3m", "spin": "none, so any magnetic order is left out", "terminating_element": null, "segregated_element": null, "method": "Periodic cells of alternating semiconductor and contact, each with two interfaces and its own orientation of the contact, which takes the strain. The learned potential PET-MAD chose each cell's endings and arrangement. Our DFT code then relaxed all but the semiconductor's middle in r²SCAN (PAW, 480 eV). A barrier joins r²SCAN's Fermi level to the bulk's HSE06 band edges through the electrostatic potential in that middle, with spin–orbit coupling in the valence edge. It and the interface energy are means of the cell's two interfaces. The interface energy is against the bulk semiconductor and the strained contact, whose strain energy is the learned potential's, at the chemical potentials given, which are in the middle of any range that is left free, and against the pure element for any added atoms. That with no reservoir has each cell at the potentials that favour it least, of those that the two crystals allow. A relaxation has settled once its forces are under 0.12 eV/Å and the next step promises under 0.03 eV, or once they are under 0.35 eV/Å and two steps have gained under 0.03 eV.", "check_against_measurements": {"summary": "This method failed its comparison with measurements on such contacts. Against 8 published barriers of cleanly laid or reacted contacts on bare 6H-SiC, it was 0.39 eV off (root mean square), and 0.18 eV too high on average. Seven more, on oxygen-covered 3C-SiC, were 0.71 eV too low. Over all 15, the difference between two contacts was 0.51 eV off, which is worse than the 0.41 eV of predicting none, and had the right sign in only 12 of 23 pairs that differ by 0.2 eV or more. Most compounds, and interface energies, are unchecked. The calculated gaps are 0.11 to 0.14 eV under the measured ones in Hara's thesis (Kyoto University). So these values are this method's, and aren't known to be a real contact's.", "properties": {}}, "known_limit": "Where our DFT code holds a lanthanide's 4f shell in the core, it uses pslibrary's PAW files with an added f projector. That projector was set by agreement with VASP, so a repeat in VASP isn't wholly independent.", "notes": ["with one cell, the barrier is that of the arrangement found, and another search could give a different one", "the 4f electrons of Er are held in the core, as for a trivalent atom", "every interface is clean and at 0 K; the search lets the outer 3 to 4 Å of each crystal mix, which for a reactive metal can take up most or all of the contact, as that may be only 11 Å thick", "the search is short and can miss the lowest arrangement, and the barriers have no image lowering or band bending", "the k-mesh is shifted to leave out the zone's centre, so states at a band's very edge aren't sampled; a negative barrier means that the Fermi level lies in the band, and its size is rough", "VASP supplied the band edges' small steps from the k-mesh to the true extrema, and the spin–orbit shift", "the learned potential was given Y in place of Er"], "electron_barrier_eV": 0.61, "hole_barrier_eV": 1.62, "hse06_band_gap_eV": 2.22, "interface_energy_J_per_m2": 2.49, "interface_energy_with_no_reservoir_J_per_m2": 2.49, "values_are": "means over the cells", "cells_without_a_result": 0, "barrier_standard_error_eV": 0.27, "barrier_standard_error_is": "from the 0.27 eV by which such a contact's cells usually scatter", "chemical_potentials_against_the_elements_eV": {"Si": -0.36, "C": -0.36, "Er": -1.34, "Sb": -1.34}, "cells": [{"contact_face": "(110)", "contact_strains_percent": [0.4, 0.4], "area_angstrom2": 53.6, "formula": "C48Er12Sb12Si48", "electron_barrier_eV": 0.61, "hole_barrier_eV": 1.62, "interface_energy_J_per_m2": 2.49, "k_mesh": [4, 4, 1], "largest_force_eV_per_angstrom": 0.092, "relaxation_settled": true, "thickest_mixed_layer_angstrom": 0.0, "contact_atoms": 24, "contact_atoms_over_3.6_angstrom_from_the_semiconductors": 16, "structure_from_the_learned_potential": {"lattice_angstrom": [[6.157, 4.354, 0.0], [-6.157, 4.354, 0.0], [1.453, 0.028, 31.95]], "species": ["Er", "Er", "Sb", "Sb", "Er", "Er", "Sb", "Sb", "C", "C", "Si", "Si", "Si", "Si", "C", "C", "Si", "Si", "C", "C", "C", "C", "Si", "Si", "Si", "C", "Si", "C", "Si", "C", "Si", "C", "Si", "C", "Si", "C", "Si", "C", "Si", "C", "Si", "C", "Si", "C", "Si", "C", "Si", "C", "Si", "C", "Si", "C", "Si", "C", "Si", "C", "Si", "C", "Si", "C", "Si", "C", "Si", "C", "Si", "C", "Si", "C", "Si", "C", "Si", "C", "Si", "C", "Si", "C", "Si", "C", "Si", "C", "Si", "C", "Si", "C", "Si", "C", "Si", "C", "Si", "Si", "C", "C", "C", "C", "Si", "Si", "C", "C", "Si", "Si", "Si", "Si", "C", "C", "Sb", "Sb", "Er", "Er", "Sb", "Sb", "Er", "Er", "Er", "Er", "Sb", "Sb", "Er", "Er", "Sb", "Sb"], "cartesian_positions_angstrom": [[0.38, 2.776, -12.772], [0.38, 7.13, -12.772], [3.453, 2.72, -12.667], [-2.704, 2.72, -12.667], [3.189, 4.851, -10.521], [-2.968, 4.851, -10.521], [0.14, 4.684, -10.18], [0.14, 0.33, -10.179], [3.072, 3.23, -8.579], [-3.085, 3.23, -8.579], [-1.53, 6.574, -8.44], [-1.53, 2.22, -8.44], [1.521, 6.576, -8.414], [1.521, 2.223, -8.414], [0.0, 7.64, -8.41], [-0.0, 3.286, -8.411], [3.078, 4.329, -6.982], [-3.079, 4.33, -6.982], [-4.617, 5.432, -6.93], [1.541, 5.432, -6.93], [-1.54, 5.434, -6.94], [4.617, 5.434, -6.94], [-0.002, 0.012, -6.887], [-0.001, 4.366, -6.888], [1.548, 6.533, -5.378], [-0.001, 3.256, -5.384], [-1.547, 6.531, -5.383], [-3.078, 3.271, -5.412], [-1.546, 2.177, -5.383], [3.078, 3.271, -5.412], [1.547, 2.179, -5.378], [-0.001, 7.609, -5.384], [-3.079, 4.354, -3.848], [1.539, 5.442, -3.848], [0.0, 0.0, -3.848], [-1.539, 5.442, -3.848], [0.0, 4.354, -3.848], [-1.539, 1.088, -3.848], [3.079, 4.354, -3.848], [1.539, 1.088, -3.848], [-1.539, 6.531, -2.309], [-3.079, 3.265, -2.309], [1.539, 2.177, -2.309], [0.0, 7.619, -2.309], [1.539, 6.531, -2.309], [0.0, 3.265, -2.309], [-1.539, 2.177, -2.309], [3.079, 3.265, -2.309], [-6.157, 4.354, -0.77], [-1.539, 5.442, -0.77], [3.079, 4.354, -0.77], [1.539, 1.088, -0.77], [-3.079, 4.354, -0.77], [1.539, 5.442, -0.77], [0.0, 4.354, -0.77], [-1.539, 1.088, -0.77], [1.539, 2.177, 0.77], [0.0, 7.619, 0.77], [-1.539, 2.177, 0.77], [3.079, 3.265, 0.77], [-1.539, 6.531, 0.77], [-3.079, 3.265, 0.77], [1.539, 6.531, 0.77], [0.0, 3.265, 0.77], [3.079, 4.354, 2.309], [1.539, 1.088, 2.309], [0.0, 4.354, 2.309], [-1.539, 1.088, 2.309], [-6.157, 4.354, 2.309], [-1.539, 5.442, 2.309], [-3.079, 4.354, 2.309], [1.539, 5.442, 2.309], [-1.539, 2.177, 3.848], [3.079, 3.265, 3.848], [1.539, 6.531, 3.848], [0.0, 3.265, 3.848], [1.539, 2.177, 3.848], [0.0, 7.619, 3.848], [-1.539, 6.531, 3.848], [-3.079, 3.265, 3.848], [0.007, 4.355, 5.379], [-1.54, 1.078, 5.383], [-3.085, 4.354, 5.382], [1.538, 5.447, 5.413], [3.07, 4.354, 5.382], [-4.617, 5.447, 5.413], [0.008, 0.002, 5.378], [-1.54, 5.433, 5.383], [-1.542, 6.542, 6.887], [-1.541, 2.188, 6.886], [-3.081, 3.255, 6.939], [3.076, 3.255, 6.939], [0.001, 7.608, 6.931], [0.002, 3.254, 6.932], [1.538, 2.15, 6.984], [1.538, 6.504, 6.985], [-1.54, 1.108, 8.407], [-1.541, 5.462, 8.408], [-0.02, 0.044, 8.414], [-0.02, 4.398, 8.414], [-3.065, 4.395, 8.434], [3.092, 4.395, 8.434], [-4.623, 5.399, 8.587], [1.534, 5.399, 8.587], [-1.454, 2.513, 10.173], [-1.454, 6.866, 10.173], [1.601, 7.046, 10.518], [1.601, 2.693, 10.518], [-4.325, 4.917, 12.67], [1.832, 4.917, 12.67], [4.918, 4.99, 12.773], [-1.239, 4.99, 12.773], [1.815, 2.762, 14.863], [1.815, 7.116, 14.863], [-1.265, 7.129, 14.881], [-1.265, 2.776, 14.882], [-1.269, 4.944, 17.086], [4.888, 4.944, 17.086], [1.809, 4.947, 17.072], [-4.348, 4.947, 17.072]]}, "structure_relaxed_in_r2scan": {"lattice_angstrom": [[6.157, 4.354, 0.0], [-6.157, 4.354, 0.0], [1.407, 0.118, 31.579]], "species": ["Er", "Er", "Sb", "Sb", "Er", "Er", "Sb", "Sb", "C", "C", "Si", "Si", "Si", "Si", "C", "C", "Si", "Si", "C", "C", "C", "C", "Si", "Si", "Si", "C", "Si", "C", "Si", "C", "Si", "C", "Si", "C", "Si", "C", "Si", "C", "Si", "C", "Si", "C", "Si", "C", "Si", "C", "Si", "C", "Si", "C", "Si", "C", "Si", "C", "Si", "C", "Si", "C", "Si", "C", "Si", "C", "Si", "C", "Si", "C", "Si", "C", "Si", "C", "Si", "C", "Si", "C", "Si", "C", "Si", "C", "Si", "C", "Si", "C", "Si", "C", "Si", "C", "Si", "C", "Si", "Si", "C", "C", "C", "C", "Si", "Si", "C", "C", "Si", "Si", "Si", "Si", "C", "C", "Sb", "Sb", "Er", "Er", "Sb", "Sb", "Er", "Er", "Er", "Er", "Sb", "Sb", "Er", "Er", "Sb", "Sb"], "cartesian_positions_angstrom": [[0.467, 2.421, -12.582], [0.467, 6.775, -12.582], [3.549, 2.343, -12.582], [-2.608, 2.342, -12.582], [3.674, 4.425, -10.442], [-2.483, 4.425, -10.442], [0.59, 4.555, -10.24], [0.59, 0.201, -10.24], [3.048, 3.26, -8.464], [-3.109, 3.26, -8.464], [-1.587, 6.514, -8.534], [-1.587, 2.161, -8.534], [1.531, 6.584, -8.396], [1.531, 2.23, -8.396], [-0.009, 7.625, -8.477], [-0.009, 3.272, -8.477], [3.067, 4.346, -6.95], [-3.09, 4.345, -6.95], [-4.635, 5.439, -6.918], [1.522, 5.439, -6.919], [-1.547, 5.441, -6.932], [4.61, 5.441, -6.932], [-0.022, 0.014, -6.928], [-0.022, 4.367, -6.927], [1.536, 6.538, -5.382], [-0.008, 3.264, -5.394], [-1.55, 6.532, -5.395], [-3.085, 3.272, -5.387], [-1.55, 2.178, -5.395], [3.072, 3.271, -5.387], [1.536, 2.185, -5.382], [-0.008, 7.618, -5.394], [-3.079, 4.354, -3.848], [1.539, 5.442, -3.848], [0.0, 0.0, -3.848], [-1.539, 5.442, -3.848], [0.0, 4.354, -3.848], [-1.539, 1.088, -3.848], [3.079, 4.354, -3.848], [1.539, 1.088, -3.848], [-1.539, 6.531, -2.309], [-3.079, 3.265, -2.309], [1.539, 2.177, -2.309], [0.0, 7.619, -2.309], [1.539, 6.531, -2.309], [0.0, 3.265, -2.309], [-1.539, 2.177, -2.309], [3.079, 3.265, -2.309], [-6.157, 4.354, -0.77], [-1.539, 5.442, -0.77], [3.079, 4.354, -0.77], [1.539, 1.088, -0.77], [-3.079, 4.354, -0.77], [1.539, 5.442, -0.77], [0.0, 4.354, -0.77], [-1.539, 1.088, -0.77], [1.539, 2.177, 0.77], [0.0, 7.619, 0.77], [-1.539, 2.177, 0.77], [3.079, 3.265, 0.77], [-1.539, 6.531, 0.77], [-3.079, 3.265, 0.77], [1.539, 6.531, 0.77], [0.0, 3.265, 0.77], [3.079, 4.354, 2.309], [1.539, 1.088, 2.309], [0.0, 4.354, 2.309], [-1.539, 1.088, 2.309], [-6.157, 4.354, 2.309], [-1.539, 5.442, 2.309], [-3.079, 4.354, 2.309], [1.539, 5.442, 2.309], [-1.539, 2.177, 3.848], [3.079, 3.265, 3.848], [1.539, 6.531, 3.848], [0.0, 3.265, 3.848], [1.539, 2.177, 3.848], [0.0, 7.619, 3.848], [-1.539, 6.531, 3.848], [-3.079, 3.265, 3.848], [-0.005, 4.365, 5.382], [-1.549, 1.092, 5.394], [-3.092, 4.358, 5.396], [1.531, 5.453, 5.389], [3.066, 4.358, 5.395], [-4.626, 5.453, 5.39], [-0.004, 0.011, 5.382], [-1.55, 5.445, 5.394], [-1.565, 6.554, 6.925], [-1.565, 2.201, 6.925], [-3.091, 3.274, 6.936], [3.067, 3.274, 6.936], [-0.02, 7.626, 6.922], [-0.02, 3.272, 6.922], [1.525, 2.178, 6.954], [1.524, 6.531, 6.953], [-1.555, 1.108, 8.473], [-1.555, 5.461, 8.473], [-0.015, 0.068, 8.4], [-0.015, 4.422, 8.4], [-3.13, 4.355, 8.538], [3.028, 4.355, 8.538], [-4.653, 5.452, 8.477], [1.504, 5.452, 8.477], [-1.023, 2.404, 10.238], [-1.023, 6.758, 10.238], [2.053, 6.675, 10.455], [2.053, 2.322, 10.455], [-4.24, 4.61, 12.596], [1.917, 4.61, 12.596], [4.991, 4.693, 12.602], [-1.166, 4.693, 12.602], [1.893, 2.481, 14.735], [1.893, 6.835, 14.735], [-1.181, 6.837, 14.695], [-1.181, 2.483, 14.695], [-1.197, 4.666, 16.865], [4.96, 4.666, 16.865], [1.886, 4.671, 16.903], [-4.271, 4.671, 16.903]]}}], "run_times": ["structure search with the learned potential PET-MAD, 2 runs (120 to 130 atoms): 648 to 703 s each on 16 vCPUs (AMD EPYC).", "r²SCAN relaxation in our DFT code (120 atoms): 93 s on 16 vCPUs (AMD EPYC).", "r²SCAN single point in our DFT code (120 atoms): 140 s on 16 vCPUs (AMD EPYC)."]}